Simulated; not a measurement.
{"formula": "NaSc(SeO3)2", "space_group": "Pnma", "property": "relaxed structure and ground state", "method": {"name": "PBE0", "program": "dft", "in_general": "The crystal is relaxed with density functional theory in a plane-wave PAW code, using PBE0, a hybrid functional with a quarter of exact exchange, with spin. DFT starts from a learned potential's guess (PET-MAD or PET-OMat) where that lies near the starting structure, and from the starting structure too where the guess goes far. A few collinear magnetic orders are tried wherever a moment survives, and the relaxation keeps the starting symmetry unless such an order lowers it. All this is at 0 K, for perfectly ordered crystals, without zero-point energy, spin–orbit coupling, a Hubbard U or long-range dispersion forces. Here r²SCAN relaxes each crystal first and searches its magnetic orders. PBE0 then relaxes it again on a coarser k-mesh, and its energy is corrected to the usual mesh by the change that r²SCAN shows between the two. In HSE06, where we tested it, that leaves an error of about 2 meV per atom in an insulator, and up to 20 in a metal. Where both functionals give a crystal no moments and a gap of over 0.15 eV, and r²SCAN shows that the coarser mesh displaces its structure, that is corrected in the same way."}, "values": {"volume_Å3_per_atom": 14.54, "density_g_per_cm3": 3.68, "formation_energy_eV_per_atom": -1.781, "band_gap_eV": 6.22, "least_direct_gap_eV": 6.29, "magnetic_order": "none"}, "structure": {"cell": {"a": 12.909, "b": 5.489, "c": 8.206}, "sites": [["Na", "4c", 0.1044, 0.25, 0.0152], ["Sc", "4c", 0.398, 0.25, 0.1984], ["Se", "4c", 0.209, 0.25, 0.4947], ["Se", "4c", 0.432, 0.25, 0.7824], ["O", "4c", 0.3341, 0.25, 0.4347], ["O", "4c", 0.4731, 0.25, 0.9764], ["O", "8d", 0.0006, 0.5141, 0.2012], ["O", "8d", 0.2114, 0.0089, 0.6225]], "relaxed_in": "PBE0", "starting_structure": "a measured one from the Crystallography Open Database", "before_relaxation": {"space_group": "Pnma", "cell": {"a": 12.807, "b": 5.465, "c": 8.141}, "sites": [["Na", "4c", 0.1139, 0.25, 0.0119], ["Sc", "4c", 0.4001, 0.25, 0.1999], ["Se", "4c", 0.2076, 0.25, 0.4948], ["Se", "4c", 0.4312, 0.25, 0.7818], ["O", "4c", 0.3338, 0.25, 0.4359], ["O", "4c", 0.4751, 0.25, 0.9762], ["O", "8d", 0.0029, 0.5123, 0.1993], ["O", "8d", 0.2102, 0.0089, 0.6233]]}}, "measured": ["Measured at 298 K: a = 12.807 Å, b = 5.465 Å and c = 8.141 Å (Song and Ok, Inorganic Chemistry, 2015; COD 4342919). The relaxed volume is 2.0% larger. In the measured cell, the relaxed fractional coordinates put every atom within 0.13 Å of its measured place."], "notes_on_the_results": {"notes": ["Relaxed NaSc(SeO₃)₂: space group Pnma, 40 atoms in the primitive cell, 14.54 Å³ per atom, 3.68 g/cm³", "Neighbours: Na has 8 O (4 at 2.49 to 2.58 and 4 at 2.91 to 2.93 Å) [1 more O at 3.51 Å]. Sc has 6 O at 2.06 to 2.13 Å [ScO₆ octahedron, angles 84 to 94°]. Se1 and Se2 have 3 O at 1.68 to 1.70 Å [SeO₃ trigonal pyramid]. O1 has 1 Se at 1.69 Å, 1 Sc at 2.11 Å (Se–O–Sc 130°) and 2 Na at 2.93 Å. O2 has 1 Se at 1.68 Å and 1 Sc at 2.06 Å (Se–O–Sc 134°). O3 has 1 Se at 1.70 Å, 1 Sc at 2.13 Å (Se–O–Sc 133°) and 2 Na at 2.49 and 2.58 Å. O4 has 1 Se at 1.69 Å, 1 Sc at 2.10 Å (Se–O–Sc 135°) and 1 Na at 2.91 Å. The shortest Na–Sc distance is 3.55 Å and Na–Na 3.85 Å.", "Formation energy: −1.781 eV per atom, from bcc Na (space group Im-3m), hcp Sc (space group P6_3/mmc, ferromagnetic in the lowest state that our search found in PBE0, unlike the real metal), trigonal Se (space group P3_121) and O₂ molecules.", "Magnetism: no moments.", "r²SCAN had relaxed the crystal to 14.33 Å³ per atom.", "Band gap (PBE0): 6.22 eV, indirect, from Γ to a point near k = (0, 0, 0.4). The least direct gap is 6.29 eV, at Γ. On this structure r²SCAN's gap is 4.37 eV, and its least direct gap is 4.41 eV. Here k is in the reciprocal axes of the conventional cell."]}, "run_times": {"this_calculation": ["The learned potential PET-MAD, first guess at the structure, which DFT may not use (40 atoms): 17 s on 4 vCPUs (AMD EPYC).", "r²SCAN single point, 3 runs (40 atoms): from 11 s (105 k-points) to 19 s (24 k-points, spin-polarised) on 16 vCPUs (AMD EPYC), summing to 46 s.", "r²SCAN single point (40 atoms, 6 k-points): 9 s on 4 vCPUs (AMD EPYC).", "r²SCAN relaxation (40 atoms, 24 k-points, 5 steps): 22 s on 16 vCPUs (AMD EPYC).", "PBE0 relaxation (40 atoms, 6 k-points, 6 steps): 76 s on 16 vCPUs (AMD EPYC).", "r²SCAN single point with band energies, 3 runs (40 atoms, 24 k-points): from 10 s (bands at 6 k-points) to 20 s (bands at 20 k-points) on 16 vCPUs (AMD EPYC), summing to 49 s.", "PBE0 single point with band energies (40 atoms, 18 k-points, bands at 3 k-points): 1.9 min on 32 vCPUs (Intel Xeon).", "Together these used 1.9 vCPU-hours."]}}